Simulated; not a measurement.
{"what": "The passage of one Cs atom through graphene with a six-atom hole (one ring).", "series": ["Metals through graphene with a six-atom hole (one ring) (the metal changes)", "Cs through openings in graphene (the opening changes)", "Cs through sheets with a six-atom hole (one ring) (the sheet changes)"], "method": "Plane-wave PAW DFT in our DFT code, with a smooth cutoff about 390 eV, Gaussian smearing of 0.05 eV, a dipole correction and a search for lower electronic states at each minimum and top. Structures, and every value that names no other method, are from r²SCAN+rVV10 on a shifted 2×2 k-mesh, at its own lattice constant. The values of HSE06+rVV10, rev-vdW-DF2, RPBE are single points at those structures, and not their own minima or saddles. HSE06's rVV10 has our DFT code's own fitted damping. RPBE has no dispersion. Each value under energies includes the change that r²SCAN+rVV10 gave on a shifted 4×4 k-mesh. The periodic cell is neutral, with one guest, and the sheet free-standing, with no substrate, metal film or field. Energies are static, with no zero-point or thermal terms, and with collinear spin and no spin–orbit coupling.", "search": "The learned potential PET-MAD-S 1.6 proposed the structures: it dropped the atom on up to ten spots of each face (or of one, where they're alike) and put it at 16 random places in the sheet, all within 3.4 Å of the defect's middle, and relaxed 3 ways through, of which 1 had its minima relaxed in DFT. The minima and tops given here were then relaxed in r²SCAN+rVV10, with every atom free and the cell fixed, the tops by a climbing elastic band. The atom was also dropped into the widest channel in r²SCAN+rVV10 itself. The path is the lowest over all those hops, which may be joined through copies by symmetry. Hops that looked far lower than the highest weren't climbed. No path was tried on which the atom stays behind in place of one of the sheet's, so a lower route may exist.", "lab_check": "The barriers are unchecked, as we found no measured one for a metal's passage through a known opening. Against related measurements, mostly on supported sheets or bulk crystals, r²SCAN+rVV10 missed two of our marks. Taking a top under the free atom's energy plus 0.3 eV as passable, it gave 4 of 5 reported outcomes (3 of them inferred with DFT's help), but not the only one that was blocked, Au at bilayer silica. For K on graphene it gave a binding 46% (0.46 eV) stronger, and a height just over 7% lower, than those on graphite, against marks of 25% and 7%. It met our marks on 6 bond lengths in graphene's holes (1.2% off on average; 4 are EXAFS fits of N-doped carbon powders) and on adatoms' sites and magnetism (5 of 6 right, but not Co's site).", "known_errors": "The search can miss a lower path or minimum. A second one, with other random starts and twice the effort, moved 5 of 58 random cases' barriers by over 0.1 eV: one down by 0.4 eV (53%), and four up by 8 to 14%. Another learned potential led DFT to a barrier over 0.1 eV lower in 2 of 27 (by 4 to 5%), and to such a deeper minimum in 1 of 28 (by 7% of its binding). Cells about twice as large moved 10 barriers by 0.05 eV on average (1.5% of their mean, but 45% of the smallest), and their binding energies by up to 7%, though the cases that depend most on the k-mesh weren't among them. In 4 cases VASP, on the same structures, differed by up to 0.02 eV in the barrier (at most 8%) and up to 0.13 eV in the binding energy (29% of that one).", "definitions": "A minimum counts if the guest has pulled none of the sheet's atoms from its place and lies within 4.2 Å of the defect's axis, or else only where no other was found. A landing is the lowest such one that an atom dropped from that side relaxed into, which can lie within the sheet, or at which the proposed paths stopped at over 0.5 Å from the middle on that side, if the way from there has the same top. A barrier is the path's top over that landing, so it leaves out the energy to get away again afterwards. The binding energy is the free atom's and the empty sheet's, less that of the deepest minimum that counts, which needn't lie on the path. A height is over the sheet's middle plane, as that lies about the atom. The solid metal is bcc Cs.", "empty_sheet": {"cell": "C66", "unstrained_lattice_constant_A": 2.455, "faces_are_alike": true, "widest_straight_channel_radius_to_the_nuclei_A": 2.92, "buckling_A": 0.0, "cell_moment_muB": {"r²SCAN+rVV10": 0.0, "HSE06+rVV10": 0.0, "rev-vdW-DF2": 0.0, "RPBE": 0.0}, "work_function_of_the_upper_face_eV": 4.36, "about": "This is the lowest form that was found from starts near the plain cut. One whose atoms have hopped to other sites could be lower.", "largest_move_as_the_opening_relaxed_A": 0.09}, "free_atom_moment_muB": {"r²SCAN+rVV10": 1.0, "HSE06+rVV10": 1.0, "rev-vdW-DF2": 1.0, "RPBE": 1.0}, "outcome": "In r²SCAN+rVV10 the opening holds the atom 1.4 eV more tightly than the perfect sheet does, so getting away costs more than passing.", "energies": {"barrier_from_above_eV": {"r²SCAN+rVV10": 0.44, "HSE06+rVV10": 0.44, "rev-vdW-DF2": 0.45, "RPBE": 0.68}, "binding_energy_eV": {"r²SCAN+rVV10": 3.09, "HSE06+rVV10": 3.12, "rev-vdW-DF2": 3.28, "RPBE": 2.73}, "top_over_the_free_atom_eV": {"r²SCAN+rVV10": -2.65, "HSE06+rVV10": -2.68, "rev-vdW-DF2": -2.83, "RPBE": -2.04}, "deepest_minimum_over_the_solid_metal_eV": {"r²SCAN+rVV10": -2.32}, "top_over_the_solid_metal_eV": {"r²SCAN+rVV10": -1.87}, "deepest_minimum_over_an_adatom_on_the_perfect_sheet_eV": {"r²SCAN+rVV10": -1.35, "HSE06+rVV10": -1.46, "rev-vdW-DF2": -1.75, "RPBE": -1.63}, "top_over_an_adatom_on_the_perfect_sheet_eV": {"r²SCAN+rVV10": -0.9, "HSE06+rVV10": -1.03, "rev-vdW-DF2": -1.3, "RPBE": -0.95}}, "agreement": {"barrier_from_above": "The 4 functionals span 0.24 eV (55% of r²SCAN+rVV10's value), and agree on the sign.", "binding_energy": "The 4 functionals span 0.55 eV (18% of r²SCAN+rVV10's value), and agree on the sign.", "top_over_the_free_atom": "The 4 functionals span 0.79 eV (30% of r²SCAN+rVV10's value), and agree on the sign."}, "rates": {"about": "log₁₀ of the passages a second of an atom at the upper landing, by Arrhenius's law with an assumed, and not calculated, attempt frequency of 10¹³ per second. It leaves out getting away on the far side, and the atom's leaving by easier ways.", "at_100_C": {"r²SCAN+rVV10": 7.1, "HSE06+rVV10": 7.1, "rev-vdW-DF2": 6.9, "RPBE": 3.8, "spread_in_decades": 3.2}, "at_400_C": {"r²SCAN+rVV10": 9.7, "HSE06+rVV10": 9.7, "rev-vdW-DF2": 9.6, "RPBE": 7.9, "spread_in_decades": 1.8}}, "landing_from_above": {"height_A": 1.68, "nearest_neighbours_A": {"C": [3.15, 3.31, 3.31]}, "guest_hirshfeld_moment_muB": 0.02, "guest_bader_charge_e": 0.84, "largest_move_of_a_sheet_atom_A": 0.17, "cell_moment_muB": {"r²SCAN+rVV10": 1.0, "HSE06+rVV10": 1.0, "rev-vdW-DF2": 1.0, "RPBE": 1.0}, "work_function_of_the_upper_face_eV": 3.6}, "top_of_the_path": {"height_A": 0.0, "nearest_neighbours_A": {"C": [2.85, 2.9, 2.94, 2.94, 2.97, 2.97]}, "guest_hirshfeld_moment_muB": 0.07, "guest_bader_charge_e": 0.84, "largest_move_of_a_sheet_atom_A": 0.06, "cell_moment_muB": {"r²SCAN+rVV10": 1.0, "HSE06+rVV10": 1.0, "rev-vdW-DF2": 1.0, "RPBE": 1.0}, "work_function_of_the_upper_face_eV": 4.14, "energy_of_bending_the_sheet_alone_eV": 0.15}, "path": {"about": "From above to below, in r²SCAN+rVV10, without the finer mesh. Energies count from the landing from above, and the images' include the smearing's entropy.", "steps": [{"minimum_eV": 0.0, "height_A": 1.68, "nearest_neighbours_A": {"C": [3.15, 3.31, 3.31]}}, {"hop": "climbed", "top_eV": 0.44, "images_height_A": [1.68, 1.3, 0.72, 0.0, -0.99, -1.68], "images_eV": [0.0, 0.08, 0.35, 0.44, 0.22, 0.0], "images_cell_moment_muB": [1.0, 1.0, 1.0, 1.0, 1.0, 1.0]}, {"minimum_eV": 0.0, "height_A": -1.68, "nearest_neighbours_A": {"C": [3.15, 3.31, 3.31]}}], "crosses_this_far_from_the_axis_A": 0.0}, "structures": {"about": "Cartesian positions in Å, from r²SCAN+rVV10, of the guest and of 24 of the sheet's atoms about its way.", "cell": [[14.728, 0.0, 0.0], [-7.364, 12.755, 0.0], [0.0, 0.0, 14.0]], "empty": ["C -1.22 3.55 0.00", "C 0.00 2.92 0.00", "C 2.46 -2.83 0.00", "C 2.53 -1.46 0.00", "C 2.53 1.46 0.00", "C 3.68 0.71 0.00", "C 1.22 3.55 0.00", "C 2.46 2.83 0.00", "C 3.68 -0.71 0.00", "C -3.69 -3.55 0.00", "C -4.92 -1.42 0.00", "C -4.92 1.42 0.00", "C -3.68 0.71 0.00", "C -1.23 -4.97 0.00", "C -2.46 -2.83 0.00", "C -1.22 -3.55 0.00", "C -3.68 -0.71 0.00", "C -2.53 -1.46 0.00", "C -2.53 1.46 0.00", "C -3.69 3.55 0.00", "C -2.46 2.83 0.00", "C 1.23 -4.97 0.00", "C 0.00 -2.92 0.00", "C 1.22 -3.55 0.00"], "landing_from_above": ["Cs -0.06 -0.04 1.69", "C -1.23 3.54 -0.01", "C 0.00 2.93 -0.02", "C 2.45 -2.84 -0.02", "C 2.53 -1.47 -0.03", "C 2.54 1.47 -0.05", "C 3.68 0.71 -0.05", "C 1.22 3.55 -0.04", "C 2.46 2.84 -0.04", "C 3.68 -0.72 -0.04", "C -3.69 -3.54 0.03", "C -4.91 -1.43 0.03", "C -4.91 1.42 0.03", "C -3.68 0.70 0.06", "C -1.23 -4.96 0.03", "C -2.47 -2.80 0.07", "C -1.24 -3.54 0.05", "C -3.66 -0.74 0.07", "C -2.42 -1.40 0.12", "C -2.52 1.45 0.05", "C -3.69 3.54 0.01", "C -2.47 2.82 0.02", "C 1.22 -4.97 0.01", "C -0.01 -2.91 0.04", "C 1.21 -3.55 0.00"], "top_of_the_path": ["Cs -0.03 -0.02 0.00", "C -1.22 3.56 0.00", "C 0.01 2.95 0.01", "C 2.47 -2.84 0.00", "C 2.56 -1.47 0.01", "C 2.48 1.43 0.01", "C 3.68 0.73 0.01", "C 1.24 3.55 0.01", "C 2.47 2.82 0.01", "C 3.70 -0.70 0.01", "C -3.69 -3.55 -0.01", "C -4.92 -1.43 -0.01", "C -4.92 1.42 -0.01", "C -3.70 0.71 -0.01", "C -1.23 -4.98 -0.01", "C -2.48 -2.82 -0.01", "C -1.24 -3.55 -0.01", "C -3.68 -0.73 -0.01", "C -2.50 -1.44 -0.02", "C -2.57 1.48 -0.01", "C -3.70 3.55 0.00", "C -2.47 2.84 0.00", "C 1.23 -4.98 0.00", "C 0.00 -2.96 -0.01", "C 1.23 -3.56 0.00"]}, "run_times": ["relaxation with r²SCAN+rVV10 in our DFT code (2 atoms): 4 s on 8 vCPUs (AMD EPYC).", "starting structures, relaxed by the learned potential PET-MAD-S 1.6 (66 atoms): 50 s on 4 vCPUs (AMD EPYC).", "r²SCAN+rVV10 relaxations in our DFT code, with searches for lower electronic states, 22 runs (66 to 67 atoms): 136 to 284 s each on 16 vCPUs (AMD EPYC, AMD EPYC 9755).", "a search for resting places and paths, by the learned potential PET-MAD-S 1.6 (67 atoms): 180 s on 8 vCPUs (Intel Xeon).", "r²SCAN+rVV10 climbing elastic band in our DFT code, with a search for lower electronic states at its top (67 atoms): 1,504 s on 16 vCPUs (Intel Xeon).", "single points in our DFT code, with searches for lower electronic states, by r²SCAN+rVV10, rev-vdW-DF2, RPBE, 4 runs (1 to 67 atoms): 42 to 592 s each on 16 vCPUs (AMD EPYC).", "HSE06+rVV10 single point in our DFT code, started from r²SCAN+rVV10's, with searches for lower electronic states, 2 runs (67 atoms): 30 to 44 s each on one H100.", "single points in our DFT code, with searches for lower electronic states, by r²SCAN+rVV10 (66 atoms): 171 s on 16 vCPUs (Intel Xeon).", "HSE06+rVV10 single point in our DFT code, started from r²SCAN+rVV10's, with searches for lower electronic states, 2 runs (1 to 66 atoms): 11 to 26 s each on one H200.", "r²SCAN+rVV10 relaxation of the solid metal in our DFT code (1 atoms): 24 s on 8 vCPUs (AMD EPYC)."]}